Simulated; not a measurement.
{"formula": "Zn3As2", "space_group": "P4_2/nmc", "property": "the gap and the moments in a hybrid functional", "method": {"name": "a hybrid functional, starting from the crystal as relaxed in r²SCAN", "program": "dft", "settings": {"hybrid": "PBE0"}, "run_in": "PBE0", "as_run": ["The DFT code calculated the crystal as relaxed in r²SCAN, with no atom moved, in PBE0, which has 25% exact exchange at every range, with the rest of exchange and correlation from PBE."], "in_general": "Bands and any moments are made self-consistent in the hybrid from the ground state's magnetic order, with atoms held and without spin–orbit coupling. The less a crystal screens, the more exact exchange it needs. In our tests against 125 nonmagnetic solids' measured gaps, HSE06 was mostly nearer where PBE0 gave under 5 eV, which averaged 0.5 too wide. PBE0 was nearer above. Beyond 6.5 eV both fell short. The DFT code gives the levels and the moments, and our own scripts find the band edges among them."}, "notes": ["The DFT code calculated the crystal as relaxed in r²SCAN, with no atom moved, in PBE0, which has 25% exact exchange at every range, with the rest of exchange and correlation from PBE."], "values": {"band_gap_by_PBE0_in_eV": 1.21}, "structure": {"origin_choice": 2, "cell": {"a": 8.316, "c": 11.736}, "sites": [["Zn", "8g", 0.25, 0.0302, 0.136], ["Zn", "8g", 0.25, 0.5029, 0.3951], ["Zn", "8g", 0.25, 0.5285, 0.8607], ["As", "4c", 0.75, 0.25, 0.0022], ["As", "4d", 0.25, 0.25, 0.4962], ["As", "8f", 0.002, 0.998, 0.25]], "relaxed_in": "r²SCAN", "starting_structure": "a calculated one from the Materials Project"}, "notes_on_the_results": {"notes": ["Band gap (PBE0): 1.21 eV, direct, at Γ. r²SCAN's own gap is 0.22 eV, and direct."]}, "run_times": {"this_calculation": ["PBE0 single point (40 atoms, 8 k-points): 2.1 min on 32 vCPUs (AMD EPYC).", "PBE0 single point with band energies (40 atoms, 8 k-points, bands at 3 k-points): 3.9 min on 32 vCPUs (AMD EPYC).", "Together these used 3.2 vCPU-hours."]}}